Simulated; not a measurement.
{"formula": "CaLaTi2O6", "space_group": "Pc", "property": "refractive index and optical absorption", "method": {"name": "r²SCAN+U by independent particles, moved to HSE06's gap, without excitons, local fields, phonons or spin–orbit coupling", "program": "dft", "known_error": "We have no test on magnets, and in our tests on 54 other crystals with direct gaps over 1.2 eV, it missed the refractive index measured below the gap by 3% on average."}, "notes": ["In a magnet one shift for all transitions is crude, and those within an ion's own shell, which colour many such crystals, are missing. r²SCAN+U misplaces the f levels of La, so the transitions from or to them are unreliable.", "HSE06 can hold up moments and open a false gap in a compound that is really a metal, as many with one d electron or a mixed valence are.", "The onsets share the error of HSE06's gap. In our tests on seven magnetic oxides of Ti or V, HSE06's gap was 0.9 to 2.2 eV wider than the measured one.", "Coordinates of k are in the reciprocal axes of the conventional cell.", "The remaining notes are on the crystal's structure and ground state.", "r²SCAN+U can choose the wrong magnetic order, or give one to a crystal that really has none.", "A U can give moments to a compound with one d electron that really has none, as it does the metal SrVO₃, and VO₂, whose ions really pair.", "With a U, an order of the d orbitals can distort a crystal far more than it really does."], "caution": "Some of these results are doubtful; see the notes after them.", "structure": {"cell": {"a": 5.499, "b": 5.527, "c": 9.522, "beta": 124.73}, "sites": [["Ca", "2a", 0, 0.2049, 0], ["La", "2a", 0.486, 0.2846, 0.4988], ["Ti", "2a", 0.2418, 0.2485, 0.7501], ["Ti", "2a", 0.7395, 0.2521, 0.2486], ["O", "2a", 0.0725, 0.0338, 0.2879], ["O", "2a", 0.3991, 0.4657, 0.2066], ["O", "2a", 0.4877, 0.0342, 0.7102], ["O", "2a", 0.5664, 0.2641, 0.9936], ["O", "2a", 0.9254, 0.229, 0.5045], ["O", "2a", 0.9919, 0.458, 0.792]], "relaxed_in": "r²SCAN+U (U = 1.4 eV on Ti)", "starting_structure": "a guess, made by putting other elements into another crystal's structure, and relaxing or resizing it with learned potentials"}, "values": {"refractive_index_at_long_wavelengths": 2.66, "electronic_permittivity": 7.09, "refractive_index_at_589_nm": 1.12, "refractive_index_at_589_nm_by_polarisation": {"perpendicular to the ab plane": 0.56, "along b": 1.37, "along a": 1.44}, "birefringence_at_long_wavelengths": 0.236, "birefringence_at_589_nm": 0.887, "abbe_number": null, "onset_of_direct_absorption_at_1_per_μm_eV": 1.31, "onset_above_band_gap_eV": 0.38, "onset_of_direct_absorption_at_10_per_μm_eV": 1.39, "direct_absorption_at_589_nm_per_μm": 7.1, "efficiency_of_an_ideal_solar_cell_0.5_μm_thick_by_direct_absorption_percent": 19.0}, "ground_state": {"method": "r²SCAN+U", "program": "dft", "energy_above_hull_meV_per_atom": 0, "magnetic_order": "ferromagnetic"}, "notes_on_the_results": {"notes": ["Every transition is moved up by 0.61 eV, which makes the least direct gap 1.30 eV, as in HSE06. The band gap in HSE06 is 0.93 eV, and without phonons nothing is absorbed between the two.", "The transition across r²SCAN+U's least direct gap, at a point near k = (0.05, 0, 0.14), is weak: its Kane energy 2|p|²/m is 0.06 eV, as a mean over polarisations. No transition at that point up to 3.0 eV higher has a mean Kane energy of 1 eV. But absorption is strong just above that gap, so the transition across the least direct gap doesn't describe the edge.", "The polarisations' onsets lie close together: their spread, from where one reaches 1 per μm to where all do, is 0.07 eV.", "Up to 8 eV, the mean ε₂, smoothed by 0.1 eV, has peaks of 13 at 1.6 eV, 0.47 at 3.5 eV and 5.4 at 5.8 eV.", "Light of 589 nm lies above the direct gap, so the index there is the real part of a complex one, which we haven't tested and which can change fast with the wavelength. The mean index rises by 0.7456 from 656 to 486 nm, for an Abbe number of 0.2, which doesn't count, since the crystal absorbs at or near those wavelengths.", "The mean indices, the absorption, its onsets and the efficiency are from n and k averaged over the three principal polarisations, whose permittivities are the eigenvalues of the complex tensor. The electronic permittivity is the mean of those eigenvalues in the static limit, and so needn't be the mean index squared. At 589 nm the three polarisations have indices of 0.56, 1.37 and 1.44, and coefficients 4πk/λ of 12, 5.2 and 4.1 per μm. Where the polarisations differ much, a real film or powder can be far from their mean, depending on its grains' size and orientation. Strong transitions at lower photon energies push at least one polarisation's ε₁ near or below zero there. Local fields and those transitions' lifetimes would move and weaken that resonance, so the values at this wavelength are only rough.", "Sunlight (AM1.5G) offers 51.8 mA/cm² above the band gap of 0.93 eV, of which a film 500 nm thick on a mirror, with no reflection at its front, absorbs 32.9 by direct transitions. With only the radiative loss of a perfect absorber with that gap, a film's efficiency would be 19.0%. With so indirect a gap a real film also absorbs with a phonon's help, as silicon does, and could be far more efficient.", "The remaining notes are on the crystal's structure and ground state.", "The crystal's relaxation began in space group Pmn2_1 with 20 atoms in the primitive cell, and didn't keep that symmetry."]}, "run_times": {"this_property": ["HSE06 single point with band energies, 2 runs (20 atoms, 36 k-points, bands at 11 k-points, spin-polarised): 1.7 to 1.8 min each on 16 vCPUs (AMD EPYC).", "PBEsol+U single point, 2 runs (20 atoms, 12 k-points, spin-polarised): 10 to 14 s each on 4 vCPUs (AMD EPYC).", "PBEsol+U search for the lowest filling of the orbitals (20 atoms, 12 k-points, spin-polarised, light settings): 80 s on 4 vCPUs (AMD EPYC).", "r²SCAN+U single point with independent-particle optics (20 atoms, 392 k-points, 196-point k-mesh for the optics, 191 bands, k·p interpolation between the k-points, spin-polarised): 2.7 min on 16 vCPUs (AMD EPYC).", "r²SCAN+U single point with independent-particle optics (20 atoms, 392 k-points, 1 k-point for the optics, 80 empty bands, spin-polarised): 3.9 min on 16 vCPUs (AMD EPYC).", "Together these used 2.8 vCPU-hours."]}}